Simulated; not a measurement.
{"formula": "V6Cr3Mn", "space_group": "P2_1/m", "property": "altermagnetism and spin splitting", "method": {"name": "r²SCAN", "program": "dft", "known_error": "Its classing of a given order agreed with a second analysis for all 137 antiferromagnets in our tests, so it is as sure as the calculated order and structure."}, "notes": ["The remaining notes are on the crystal's structure and ground state.", "r²SCAN puts the magnetic metals Cr, Fe and Co too low in energy beside many of their compounds, so one that has been made can seem unstable, most of all where that element is among its competing phases.", "r²SCAN can give a metal moments that are too large, or that the real one lacks, and can choose the wrong order."], "caution": "The crystal's structure or ground state is in some doubt; see the notes after the results.", "structure": {"cell": {"a": 7.349, "b": 4.105, "c": 8.839, "beta": 107.66}, "sites": [["V", "2e", 0.0475, 0.25, 0.398], ["V", "2e", 0.248, 0.25, 1.0003], ["V", "2e", 0.3477, 0.25, 0.2993], ["V", "2e", 0.4491, 0.25, 0.601], ["V", "2e", 0.6518, 0.25, 0.1982], ["V", "2e", 0.8558, 0.25, 0.8029], ["Cr", "2e", 0.1518, 0.25, 0.701], ["Cr", "2e", 0.7512, 0.25, 0.4984], ["Cr", "2e", 0.9481, 0.25, 0.1012], ["Mn", "2e", 0.5488, 0.25, 0.902]], "relaxed_in": "r²SCAN", "starting_structure": "a calculated one from the Alexandria database"}, "values": {"is_altermagnet": false, "largest_spin_moment_within_a_sphere_μB": 2.12}, "ground_state": {"method": "r²SCAN", "program": "dft", "energy_above_hull_meV_per_atom": 23, "magnetic_order": "antiferromagnetic"}, "notes_on_the_results": {"notes": ["In the calculated order, spins are opposed in all of the Mn–V5 pairs at 2.49 Å and in all of the Cr3–V1 pairs at 2.50 Å. An element's sites are numbered as they come in the structure. The real crystal's pattern can be another.", "It isn't an altermagnet, since a translation takes one spin's atoms to the other's, which makes the two spins' bands the same at every k-point. None of the orders that were searched is one.", "The remaining notes are on the crystal's structure and ground state.", "Against the structure on which the magnetic orders were first compared, the lowest one's relaxation strains the crystal by up to 2.0% and shifts atoms by up to 0.06 Å."]}}